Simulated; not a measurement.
{"formula": "Sc3GaS", "space_group": "Pnma", "property": "electric field gradients and quadrupole couplings", "method": {"name": "r²SCAN", "program": "dft", "known_error": "These runs use the DFT code's usual PAW data, as the ground state did."}, "notes": ["The gradients are for atoms at rest. Vzz is the tensor's principal value of largest size. A coupling is the size of eQVzz/h, for the isotope's tabulated quadrupole moment Q (Stone, IAEA, INDC(NDS)-0833, 2021). A site's number counts its element's sites in the structure's order.", "The gradients are those of the magnetic state, whose order, uneven filling of the orbitals or slight distortion can give a site a gradient or an asymmetry that the structure's symmetry forbids. Where it makes a site's atoms differ, the largest is given. An NQR line leaves out the hyperfine field of that order, which would split it."], "caution": "Some of these results are doubtful; see the notes after them.", "values": {"sites": {"Sc1": {"Vzz_1e21_V_per_m2": -1.39, "asymmetry": 0.58, "isotope": "45Sc", "quadrupole_coupling_size_MHz": 7.4, "highest_NQR_line_MHz": 1.53}, "Sc2": {"Vzz_1e21_V_per_m2": 1.34, "asymmetry": 0.23, "isotope": "45Sc", "quadrupole_coupling_size_MHz": 7.13, "highest_NQR_line_MHz": 1.52}, "Sc3": {"Vzz_1e21_V_per_m2": 1.11, "asymmetry": 0.27, "isotope": "45Sc", "quadrupole_coupling_size_MHz": 5.93, "highest_NQR_line_MHz": 1.26}, "Ga": {"Vzz_1e21_V_per_m2": 6.8, "asymmetry": 0.56, "Vzz_axis": "along b", "isotope": "69Ga", "quadrupole_coupling_size_MHz": 28.1, "highest_NQR_line_MHz": 14.8}, "S": {"Vzz_1e21_V_per_m2": -0.48, "asymmetry": 0.33, "isotope": "33S", "quadrupole_coupling_size_MHz": 0.805, "highest_NQR_line_MHz": 0.41}}}, "structure": {"cell": {"a": 8.143, "b": 3.625, "c": 13.462}, "sites": [["Sc", "4c", 0.0306, 0.25, 0.115], ["Sc", "4c", 0.1598, 0.25, 0.5168], ["Sc", "4c", 0.2992, 0.25, 0.7803], ["Ga", "4c", 0.4278, 0.25, 0.1743], ["S", "4c", 0.1635, 0.25, 0.945]], "relaxed_in": "r²SCAN", "starting_structure": "a calculated one from the Alexandria database"}, "ground_state": {"method": "r²SCAN", "program": "dft", "energy_above_hull_meV_per_atom": 24, "magnetic_order": "antiferromagnetic", "kind_of_order_is_decided_in_this_method": false}, "notes_on_the_results": {"notes": ["By Löwdin's projections in the DFT code, Ga's p orbital along the axis of Vzz holds 0.82 electrons, and the two across it 1.05 each on average. These counts move charge from anions to cations, so they compare only between sites with like neighbours, and to about 0.03 electron. In our tests such counts followed large changes of a gradient, but not always those of about 10%.", "At Sc1, Sc2, Sc3 and S, a coarser mesh of k-points may change the gradient by up to a quarter, or by 0.04 × 10²¹ V/m² where it is small.", "The remaining notes are on the crystal's structure and ground state.", "The magnetic order is undecided, since the lowest states are too close to rank with confidence. Only some starts reach its moments, and DFT often gives such a metal moments that the real one lacks, so this one's may not be real."]}, "run_times": {"this_property": ["r²SCAN single point with electric field gradients (20 atoms, 468 k-points, spin-polarised): 12 min on 16 vCPUs (Intel Xeon).", "r²SCAN single point with electric field gradients on a coarser k-mesh as a check (20 atoms, 220 k-points, spin-polarised): 5.9 min on 16 vCPUs (Intel Xeon).", "r²SCAN single point (20 atoms, 220 k-points, spin-polarised): 11 min on 16 vCPUs (AMD EPYC).", "Together these used 7.6 vCPU-hours."]}}